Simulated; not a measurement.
{"formula": "Rb2LiCrBr6", "space_group": "P-3m1", "property": "orbital make-up of the electronic states", "method": {"name": "r²SCAN+U+rVV10 (U = 1 eV on Cr), with Löwdin's projections of the states", "program": "our DFT code", "known_error": "In our tests on eleven compounds of Cr to Ni, VASP's U, which acts on other orbitals than our DFT code's, gave the d states 1 to 9 points more of the valence edge, in one made the lowest empty state another band's, and moved the d states' centre up by up to 0.4 eV and the anion's p down by up to 0.6 in the five where those were compared, while another choice of orbitals often changes a share by 10 to 60% of itself."}, "notes": ["Our DFT code projects the states on free atoms' orbitals, made orthogonal by Löwdin's method, and our own script averages over energy, so counts and shares are approximate.", "A shell's centre is the mean energy of the middle 80% of its filled states, over all its element's atoms, and its marks are the means around their 10% and 90% points. Its count includes its share of the bonds, so a formally empty shell has one too.", "Energies are from the valence-band top, and states are counted down to −17 eV. A shell may have gaps between its marks, so its centre is a mean and needn't be a level. Weight in a distant band can pull a mark far out, and the centre too.", "The U lowers the filled states of the shell that it acts on and raises the empty ones, so these figures depend on its size.", "The shares of the highest filled and the lowest empty state are means over any states that are degenerate with them. Those within 0.3 eV can differ, since a flatter band nearby can outweigh that state.", "The rest of the states lies in shells that aren't named, such as most elements' outer s, or in no orbital, as between the atoms. Most metals' empty p shells aren't projected on, so their neighbours' counts and shares take in part of that weight.", "These states are calculated without spin–orbit coupling, which would split Br 4p and Rb 4p.", "The remaining notes are on the crystal's structure and ground state.", "In our tests on five chlorides and bromides, the gap in r²SCAN with a U was up to 1.5 eV too narrow.", "r²SCAN+U+rVV10 can choose the wrong magnetic order, or give one to a crystal that really has none."], "values": {"filled_shells": {"Rb 4p": {"electrons_per_atom": 6.0, "centre_eV": -9.49, "lower_mark_eV": -9.5, "upper_mark_eV": -9.4}, "Cr 3d": {"electrons_per_atom": 4.6, "centre_eV": -2.16, "lower_mark_eV": -3.8, "upper_mark_eV": -0.6}, "Br 4p": {"electrons_per_atom": 5.6, "centre_eV": -1.6, "lower_mark_eV": -3.1, "upper_mark_eV": -0.4}}, "shares_within_0.3_eV_of_the_valence_band_top_percent": {"Br 4p": 98, "Cr 3d": 2, "the rest": 1}, "shares_within_0.3_eV_of_the_conduction_band_bottom_percent": {"Cr 3d": 57, "Br 4p": 38, "the rest": 6}, "shares_of_the_highest_filled_state_percent": {"Br 4p": 100}, "shares_of_the_lowest_empty_state_percent": {"Cr 3d": 59, "Br 4p": 34, "the rest": 7}}, "structure": {"cell": {"a": 7.294, "c": 6.29}, "sites": [["Rb", "2d", "1/3", "2/3", 0.2646], ["Li", "1a", 0, 0, 0], ["Cr", "1b", 0, 0, 0.5], ["Br", "6i", 0.1626, 0.8374, 0.733]], "relaxed_in": "r²SCAN+U+rVV10 (U = 1 eV on Cr)", "starting_structure": "a calculated one, made by putting other elements into a structure from the Materials Project or the Crystallography Open Database and relaxing it with the learned potential PET-OMat"}, "ground_state": {"method": "r²SCAN+U+rVV10", "program": "our DFT code", "energy_above_hull_meV_per_atom": 0, "magnetic_order": "antiferromagnetic"}, "notes_on_the_results": {"notes": ["The highest energy at which Rb 4p holds most of the states is −9.42 eV, and the next band begins 5.30 eV above that."]}, "run_times": {"this_property": ["Our DFT code, r²SCAN+U+rVV10 single point with density of states (20 atoms, 4×4×4 k-mesh, 9×9×9 k-mesh for the density of states, spin-polarised): 3.3 min on 16 vCPUs (Intel Xeon)."]}}